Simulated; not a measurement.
{"formula": "C16H14N2NiO5", "space_group": "P-1", "property": "orbital make-up of the electronic states", "method": {"name": "r²SCAN+rVV10, with Löwdin's projections of the states", "program": "our DFT code", "known_error": "In our tests on 61 crystals, our DFT code and VASP agreed within 0.05 eV on a centre and 1 point on a share nine times in ten, but another choice of orbitals often changes a share by 10 to 60% of itself, and typically moves a centre by 0.1 eV, or by 0.3 for an early metal's d and 0.7 for a metal's p."}, "notes": ["Our DFT code projects the states on free atoms' orbitals, made orthogonal by Löwdin's method, and our own script averages over energy, so counts and shares are approximate.", "A shell's centre is the mean energy of the middle 80% of its filled states, over all its element's atoms, and its marks are the means around their 10% and 90% points. Its count includes its share of the bonds, so a formally empty shell has one too.", "What a shell has below the lowest energy that is counted, as in the 2s bands of N, O and F, is left out, so its count can be short.", "Energies are from the valence-band top, and states are counted down to −12 eV. A shell may have gaps between its marks, so its centre is a mean and needn't be a level. Weight in a distant band can pull a mark far out, and the centre too.", "The shares of the highest filled and the lowest empty state are means over any states that are degenerate with them. Those within 0.3 eV can differ, since a flatter band nearby can outweigh that state.", "The rest of the states lies in shells that aren't named, such as most elements' outer s, or in no orbital, as between the atoms. Most metals' empty p shells aren't projected on, so their neighbours' counts and shares take in part of that weight.", "The remaining notes are on the crystal's structure and ground state.", "Without a U, the gap in r²SCAN+rVV10 of a compound with moments on an open d shell can be several times too narrow.", "r²SCAN+rVV10 can choose the wrong magnetic order, or give one to a crystal that really has none."], "caution": "The crystal's structure or ground state is in some doubt; see the notes after the results.", "structure": {"cell": {"a": 7.387, "b": 10.018, "c": 10.213, "alpha": 96.27, "beta": 106.23, "gamma": 101.58}, "sites": [["N", "2i", 0.0148, 0.305, 0.1304], ["N", "2i", 0.3896, 0.3887, 0.2774], ["H", "2i", 0.0287, 0.2441, 0.7976], ["H", "2i", 0.0885, 0.097, 0.5872], ["H", "2i", 0.1787, 0.0989, 0.955], ["H", "2i", 0.1746, 0.4088, 0.5325], ["H", "2i", 0.2039, 0.8725, 0.5433], ["H", "2i", 0.224, 0.8496, 0.9834], ["H", "2i", 0.2605, 0.1296, 0.754], ["H", "2i", 0.3154, 0.8328, 0.3409], ["H", "2i", 0.3172, 0.4387, 0.9351], ["H", "2i", 0.3602, 0.0267, 0.5401], ["H", "2i", 0.3462, 0.6552, 0.6441], ["H", "2i", 0.3903, 0.1127, 0.0591], ["H", "2i", 0.3632, 0.2312, 0.5474], ["H", "2i", 0.4473, 0.6944, 0.0279], ["Ni", "2i", 0.2159, 0.1944, 0.206], ["C", "2i", 0.0246, 0.9536, 0.7143], ["C", "2i", 0.0287, 0.4609, 0.8363], ["C", "2i", 0.0591, 0.6813, 0.2224], ["C", "2i", 0.0857, 0.4417, 0.1836], ["C", "2i", 0.17, 0.0481, 0.6671], ["C", "2i", 0.1709, 0.7396, 0.9433], ["C", "2i", 0.2255, 0.5113, 0.916], ["C", "2i", 0.2505, 0.724, 0.2984], ["C", "2i", 0.287, 0.4867, 0.2618], ["C", "2i", 0.2963, 0.6504, 0.9686], ["C", "2i", 0.2948, 0.9706, 0.6082], ["C", "2i", 0.3275, 0.4357, 0.5915], ["C", "2i", 0.3698, 0.6276, 0.3203], ["C", "2i", 0.4224, 0.5731, 0.6533], ["C", "2i", 0.4319, 0.3358, 0.602], ["C", "2i", 0.4524, 0.9349, 0.7203], ["O", "2i", 0.0067, 0.0089, 0.1721], ["O", "2i", 0.0705, 0.1619, 0.3594], ["O", "2i", 0.2874, 0.1643, 0.0279], ["O", "2i", 0.4214, 0.1122, 0.3209], ["O", "2i", 0.4464, 0.9508, 0.8421]], "relaxed_in": "r²SCAN+rVV10", "starting_structure": "a measured one from the Crystallography Open Database"}, "values": {"filled_shells": {"N 2p": {"electrons_per_atom": 3.3, "centre_eV": -5.06, "lower_mark_eV": -8.7, "upper_mark_eV": -2.0}, "H 1s": {"electrons_per_atom": 0.6, "centre_eV": -6.21, "lower_mark_eV": -9.2, "upper_mark_eV": -3.6}, "Ni 3d": {"electrons_per_atom": 8.3, "centre_eV": -1.45, "lower_mark_eV": -4.4, "upper_mark_eV": -0.4}, "C 2p": {"electrons_per_atom": 2.5, "centre_eV": -5.55, "lower_mark_eV": -8.9, "upper_mark_eV": -2.2}, "O 2p": {"electrons_per_atom": 4.8, "centre_eV": -3.97, "lower_mark_eV": -7.8, "upper_mark_eV": -1.2}}, "shares_within_0.3_eV_of_the_valence_band_top_percent": {"Ni 3d": 39, "O 2p": 30, "N 2p": 15, "C 2p": 7, "H 1s": 2, "the rest": 7}, "shares_within_0.3_eV_of_the_conduction_band_bottom_percent": {"C 2p": 74, "N 2p": 21, "Ni 3d": 1, "the rest": 4}, "shares_of_the_highest_filled_state_percent": {"Ni 3d": 39, "O 2p": 30, "N 2p": 15, "C 2p": 7, "H 1s": 2, "the rest": 7}, "shares_of_the_lowest_empty_state_percent": {"C 2p": 72, "N 2p": 23, "Ni 3d": 1, "the rest": 4}}, "ground_state": {"method": "r²SCAN+rVV10", "program": "our DFT code", "energy_above_hull_meV_per_atom": 148, "magnetic_order": "antiferromagnetic", "kind_of_order_is_decided_in_this_method": false}, "notes_on_the_results": {"notes": ["The remaining notes are on the crystal's structure and ground state.", "Its volume ends 6% smaller than in the measured structure from which it began. The calculation leaves out thermal and zero-point expansion.", "The magnetic order is undecided, since the lowest states are too close to rank with confidence."]}, "run_times": {"this_property": ["Our DFT code, r²SCAN+rVV10 single point with density of states (76 atoms, 36 k-points, 288-point k-mesh for the density of states, spin-polarised): 11 min on 16 vCPUs (AMD EPYC)."]}}